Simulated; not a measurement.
{"formula": "Pt8Al21", "space_group": "I4_1/a", "property": "surface energy and work function", "of": {"face": "(1 1 0)", "terminations": ["Al, with Al at 0.09 Å, Al at 0.22 Å and PtAl at 0.34 Å beneath it as cut", "Al, with Al at 0.13 Å and PtAl at 0.25 Å beneath it as cut"]}, "method": {"name": "r²SCAN on a slab", "program": "dft", "known_error": "In our r²SCAN tests, work functions were 0.2 eV too low on average and up to 0.7 (37 faces of 16 crystals), and five elements' mean surface energies within 21% of measurement; compounds' are untested."}, "notes": ["The surface stress is rough: in our test on one face of a metal, it went from 0.8 to 1.9 N/m with the mesh and the thickness.", "The cut parts a slightly buckled plane of atoms, and a face that ends in the whole plane can have very different values.", "The cut breaks 30.6 Al–Al (2.65 to 3.18 Å) and 20.4 Pt–Al (2.58 to 3.10 Å) bonds per nm², for the two new faces together.", "The slab's two sides differ, so its energy and stress are their means, and any pair of numbers is in the order of the terminations.", "The slab is bare and stoichiometric. A learned potential (PET-OMat) chose its cut and starting positions, from which r²SCAN relaxed it, with its middle held. A reconstruction may have been missed, and no other thickness was tried.", "The values leave out spin–orbit coupling."], "structure": {"origin_choice": 2, "cell": {"a": 12.962, "c": 10.687}, "sites": [["Pt", "16f", 0.093, 0.119, 0.9704], ["Pt", "16f", 0.0984, 0.4648, 0.6671], ["Al", "4a", 0, 0.25, 0.125], ["Al", "16f", 0.0095, 0.4682, 0.1458], ["Al", "16f", 0.0531, 0.1599, 0.7242], ["Al", "16f", 0.0683, 0.1579, 0.3536], ["Al", "16f", 0.0885, 0.498, 0.4271], ["Al", "16f", 0.2094, 0.0307, 0.1502]], "relaxed_in": "r²SCAN", "starting_structure": "a calculated one from the Materials Project", "slab": {"atoms": 116, "thickness_A": 18.3, "surface_cell": {"a": 10.61, "b": 10.61, "gamma": 119.5}}}, "values": {"mean_surface_energy_J_per_m2": 1.51, "work_function_eV": [4.44, 4.31], "mean_tensile_surface_stress_averaged_over_directions_N_per_m": 1.1, "outer_atoms_move_out_from_slab_middle_A": [{"Al": -0.2}, {"Al": -0.35}]}, "ground_state": {"method": "r²SCAN", "program": "dft", "energy_above_hull_meV_per_atom": 0, "magnetic_order": "none"}, "notes_on_the_results": {"notes": ["Another cut of this face gives 1.52 J/m², as the mean of its two sides."]}, "run_times": {"this_property": ["The learned potential PET-OMat, first guess at the structure, which DFT may not use (58 atoms): 22 s on 4 vCPUs (Intel Xeon).", "The learned potential PET-OMat, screening and relaxations of candidate slabs, 8 runs: from 7 s (at most 112 atoms) to 8.7 min (at most 200 atoms, 12 faces) on 16 vCPUs, summing to 15 min.", "r²SCAN relaxation in a fixed cell, 6 runs (116 atoms, cell with vacuum): from 1.9 min (16 k-points, 5 steps) to 4.9 min (12 k-points, 14 steps) on 16 vCPUs (AMD EPYC), summing to 19 min.", "r²SCAN single point, 9 runs: from 2.3 min (116 atoms, 36 k-points, cell with vacuum) to 5.8 min (116 atoms, 30 k-points, cell with vacuum) on 16 vCPUs, summing to 30 min.", "Together these used 17 vCPU-hours.", "These runs were for 6 cuts of its faces together."]}}